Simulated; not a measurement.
{"formula": "NaAgPuI6", "space_group": "P312", "property": "effective masses", "method": {"name": "r²SCAN+rVV10 without spin–orbit coupling or phonons, as the bare bands' conductivity masses, averaged over each edge's carriers at 300 K", "program": "The DFT code and BoltzTraP2 26.3.1", "known_error": "We have no test on magnets or on bands as narrow as its electrons', whose masses depend strongly on the functional, and whose real carriers often hop as small polarons."}, "notes": ["A carrier's mass is the harmonic mean over directions.", "The distance to the next band is the least at one k-point, among the states within 0.1 eV of the edge.", "The masses are averaged over magnetic domains.", "The moments are held in their order, which a real crystal may have lost at 300 K. Another order, even of nearly the same energy, can halve or double a heavy mass.", "Values are capped at 50 mₑ. A heavier mass is only rough, and the interpolation's noise can make it far too light.", "In reality an actinide's 5f bands are much changed by spin–orbit coupling and by correlation, which are left out, so the figures for any edge that is made of them are only a rough guide.", "The remaining notes are on the crystal's structure and ground state.", "A partly filled 5f shell has several states in r²SCAN, and a calculation can end in one that is up to 0.1 eV per atom above the lowest, with another gap and another ranking of the magnetic orders.", "r²SCAN puts the filled 5f levels of plutonium too high and the empty ones too low, so the real gap may be much wider than r²SCAN's, as it was by 1.5 to 2 eV in our tests of three dioxides.", "The ground state's band edges weren't searched for again with spin–orbit coupling, so its gap with that may be too wide. The ground state's two gaps alone don't show whether spin–orbit coupling has inverted the bands.", "r²SCAN+rVV10 can choose the wrong magnetic order, or give one to a crystal that really has none."], "caution": "Some of these results are doubtful; see the notes after them.", "structure": {"cell": {"a": 7.452, "c": 7.149}, "sites": [["Na", "1a", 0, 0, 0], ["Ag", "1d", "1/3", "2/3", 0.5], ["Pu", "1f", "2/3", "1/3", 0.5], ["I", "6l", 0.3488, 0.0031, 0.2506]], "relaxed_in": "r²SCAN+rVV10", "starting_structure": "a calculated one from the Alexandria database"}, "values": {"electron_mass_mₑ": 9.0, "electron_masses_by_direction_mₑ": {"in the ab plane": "over 50", "along c": 3.4}, "electron_density_of_states_mass_mₑ": 7.5, "effective_density_of_conduction_states_at_300_K_per_cm3": 5.2e+20, "distance_to_the_next_conduction_band_of_its_spin_eV": 0.16, "hole_mass_mₑ": 1.7, "hole_masses_by_direction_mₑ": {"in the ab plane": 2.0, "along c": 1.3}, "hole_density_of_states_mass_mₑ": 3.3, "effective_density_of_valence_states_at_300_K_per_cm3": 1.5e+20, "distance_to_the_next_valence_band_of_its_spin_eV": 0.0}, "ground_state": {"method": "r²SCAN+rVV10", "program": "dft", "energy_above_hull_meV_per_atom": 37, "magnetic_order": "antiferromagnetic"}, "notes_on_the_results": {"notes": ["Electrons: 53 mₑ in the ab plane and 3.39 along c, with a harmonic mean of 9.02. Their density-of-states mass, with all bands and valleys, is 7.54 mₑ. At the edge's own wavevector, the next band of its spin lies 0.31 eV higher. Among the states within 0.1 eV of the edge, that vertical distance falls to about 0.16 eV.", "The gap of these bands, 0.10 eV, is well under HSE06's, 0.82, so their edges may be other states than the real ones, or have other shapes.", "The magnetic cell is twice as large as the crystal's primitive cell. That folds the bands, so the next band can be the same one, brought from another wavevector.", "The remaining notes are on the crystal's structure and ground state.", "The ground state's moments on plutonium are the spins alone, without the orbital moments that spin–orbit coupling brings. The real moments on plutonium, and their order, may be quite different, or they may vanish.", "The spins lie 7.1 Å or more apart and hardly couple, so they would be paramagnetic at all but the lowest temperatures."]}, "run_times": {"this_property": ["r²SCAN+rVV10 single point with band energies, 6 runs (18 atoms, 162 k-points, spin-polarised): from 8.3 min (bands at 31 k-points) to 40 min (bands at 320 k-points) on 16 vCPUs (Intel Xeon), summing to 2.2 h.", "BoltzTraP2, band interpolation and Boltzmann transport (18 atoms, 16 bands, 480 irreducible k-points): 10 s on 4 vCPUs (AMD EPYC).", "Together these used 35 vCPU-hours."]}}